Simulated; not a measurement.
{"formula": "GaSe", "space_group": "C2/m", "property": "refractive index and optical absorption", "method": {"name": "r²SCAN+rVV10 by independent particles, moved to HSE06's gap, without excitons, local fields, phonons or spin–orbit coupling", "program": "dft", "known_error": "In our tests on 54 crystals with direct gaps over 1.2 eV, it missed the refractive index measured below the gap by 3% on average, while Abbe numbers were about a quarter too high, and absorption near the edge was often only half the measured."}, "notes": ["Local fields would lower the index and the absorption most for light polarised perpendicular to its layers. In our tests on four layered semiconductors, that index less the one within the layers was 0.2 to 0.6 too high, so a large birefringence may be half the real one, and a small one many times too small or of the wrong sign.", "The onsets share the error of HSE06's gap. In our tests on 150 semiconductors to which it gave 1 to 4 eV, HSE06 missed the measured gap by 0.3 eV on average, and was up to about 1 eV too narrow in ionic ones.", "Coordinates of k are in the reciprocal axes of the conventional cell."], "caution": "The crystal's structure or ground state is in some doubt; see the notes after the results.", "values": {"refractive_index_at_long_wavelengths": 2.7, "electronic_permittivity": 7.31, "refractive_index_at_589_nm": 2.98, "refractive_index_at_589_nm_by_polarisation": {"nearly perpendicular to the ab plane": 2.79, "along b": 2.87, "at 7° from a": 3.26}, "birefringence_at_long_wavelengths": 0.27, "birefringence_at_589_nm": 0.464, "abbe_number": null, "onset_of_direct_absorption_at_1_per_μm_eV": 2.27, "onset_above_band_gap_eV": 0.8, "onset_of_direct_absorption_at_10_per_μm_eV": 3.29, "direct_absorption_at_589_nm_per_μm": 0, "efficiency_of_an_ideal_solar_cell_0.5_μm_thick_by_direct_absorption_percent": 9.6}, "measured": ["Measured on GaSe (phase not stated): electronic permittivity 7.443 (high frequency).", "Measured on GaSe (phase not stated): electronic permittivity 6.55.", "Measured on GaSe (phase not stated): electronic permittivity 7 (single crystal, optical dielectric constant).", "Measured on GaSe (phase not stated): refractive index 2.94 (at 589 nm).", "Measured on GaSe (phase not stated): refractive index 2.9 (single crystal, at 1152.3 nm, in the basal plane).", "Measured on GaSe (phase not stated): refractive index 3 (at 514 nm, coarsely rounded value).", "Measured on GaSe (phase not stated): refractive index 2.81 (single crystal, at 3391.3 nm, in the basal plane).", "Measured on GaSe (phase not stated): refractive index 2.97 (single crystal, at 632.8 nm, in the basal plane).", "Measured on GaSe (phase not stated): size of the birefringence 0.35 (single crystal, approximate).", "Measured on GaSe (phase not stated): size of the birefringence 0.376 (at 10600 nm)."], "structure": {"cell": {"a": 10.127, "b": 3.778, "c": 5.438, "beta": 106.09}, "sites": [["Ga", "4i", 0.1099, 0, 0.4491], ["Se", "4i", 0.3323, 0, 0.7948]], "relaxed_in": "r²SCAN+rVV10", "starting_structure": "a calculated one from the Alexandria database"}, "ground_state": {"method": "r²SCAN+rVV10", "program": "dft", "energy_above_hull_meV_per_atom": 78, "magnetic_order": "none"}, "notes_on_the_results": {"notes": ["Every transition is moved up by 0.44 eV, which makes the least direct gap 2.24 eV, as in HSE06. The band gap in HSE06 is 1.47 eV, and without phonons nothing is absorbed between the two.", "The transition across r²SCAN+rVV10's least direct gap, at a point near k = (0.8, 0, −0.16), is allowed: its Kane energy 2|p|²/m is 3.86 eV, as a mean over polarisations.", "Some polarisation reaches 1 per μm at 2.24 eV, and at 3.10 eV all of them do, a spread of 0.85 eV. The first polarisation lies at 23° from a and the last along b, 90° apart.", "Up to 9 eV, the mean ε₂, smoothed by 0.1 eV, has a peak of 16 at 5.2 eV.", "The mean index rises by 0.2278 from 656 to 486 nm, for an Abbe number of 8.7, which doesn't count, since the crystal absorbs at or near those wavelengths.", "Sunlight (AM1.5G) offers 30.1 mA/cm² above the band gap of 1.47 eV, of which a film 500 nm thick on a mirror, with no reflection at its front, absorbs 9.1 by direct transitions. With only the radiative loss of a perfect absorber with that gap, a film's efficiency would be 9.6%. With so indirect a gap a real film also absorbs with a phonon's help, as silicon does, and could be far more efficient.", "The remaining notes are on the crystal's structure and ground state.", "The crystal lies 78 meV per atom above another structure of this formula, a measured one (COD 2105478) in space group P-6m2.", "At its size, the gap in r²SCAN+rVV10 is typically 20 to 40% too narrow, by our tests, and can be under half the real one."]}, "run_times": {"this_property": ["HSE06 single point with band energies (4 atoms, 240 k-points, bands at 4 k-points): 15 s on 16 vCPUs (AMD EPYC).", "r²SCAN+rVV10 single point with independent-particle optics (4 atoms, 200 k-points, 100-point k-mesh for the optics, 48 bands, k·p interpolation between the k-points): 28 s on 4 vCPUs (AMD EPYC).", "r²SCAN+rVV10 single point with independent-particle optics (4 atoms, 200 k-points, 1 k-point for the optics, 8 empty bands): 18 s on 4 vCPUs (AMD EPYC).", "Together these used 7.1 vCPU-minutes."]}}